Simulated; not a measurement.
{"formula": "Ag2PdRuF8", "space_group": "P-1", "property": "Mössbauer parameters", "of": {"nucleus": "99Ru"}, "method": {"name": "r²SCAN", "program": "dft", "known_error": "In our tests its isomer shifts missed 11 measured ones by 0.06 mm/s on average, of a range of 1.9."}, "notes": ["The parameters are for atoms at rest. Velocities are for the γ ray of 89.4 keV. The coupling is eQVzz, for the excited level's tabulated quadrupole moment Q of +231 mb (Stone, IAEA, INDC(NDS)-0833, 2021).", "The hyperfine field rests on the calculated magnetic order, leaves out its orbital and dipolar parts, which can be as large, and isn't given as a value. In our tests on two oxides, with parallel spins, it was 0.9 and 2.9 times the measured one.", "The isomer shift is against Ru metal, from the density at the nucleus by a straight line that is fitted to the measured shifts of 11 sites. Four of those are complex ions, which we calculated in salts of our own choice. We haven't compared this nucleus's calculated couplings with measured ones.", "The gradients are those of the magnetic state, whose order, uneven filling of the orbitals or slight distortion can give a site a gradient or an asymmetry that the structure's symmetry forbids.", "The gradient at Ru depends on how its open d shell is filled, which spin–orbit coupling, left out here, can change. In our tests on four salts of Fe with nearly degenerate d orbitals, the splittings were mostly 1.6 to 3 times too large.", "The remaining notes are on the crystal's structure and ground state.", "r²SCAN can choose the wrong magnetic order, or give one to a crystal that really has none."], "caution": "The crystal's structure or ground state is in some doubt; see the notes after the results.", "structure": {"cell": {"a": 4.75, "b": 5.235, "c": 7.03, "alpha": 87.22, "beta": 90.59, "gamma": 87.19}, "sites": [["Ag", "2i", 0.4451, 0.5186, 0.7444], ["Pd", "1a", 0, 0, 0], ["Ru", "1b", 0, 0, 0.5], ["F", "2i", 0.148, 0.1227, 0.7407], ["F", "2i", 0.1112, 0.2962, 0.3497], ["F", "2i", 0.3007, 0.7296, 1.0144], ["F", "2i", 0.3385, 0.8036, 0.4614]], "relaxed_in": "r²SCAN", "starting_structure": "a calculated one from the Alexandria database"}, "values": {"sites": {"Ru": {"isomer_shift_mm_per_s": -0.39, "quadrupole_coupling_mm_per_s": 1.31, "Vzz_1e21_V_per_m2": 17.0, "asymmetry": 0.69, "Vzz_axis": "at 21° to its shortest bond (to F)", "contact_hyperfine_field_T": null}}}, "ground_state": {"method": "r²SCAN", "program": "dft", "energy_above_hull_meV_per_atom": 36, "magnetic_order": "antiferromagnetic"}, "notes_on_the_results": {"notes": ["At Ru the calculation gives a contact hyperfine field of size 41.0 T.", "By Löwdin's projections, Ru's d orbitals hold 5.89 electrons, and dxy + dx²−y² − (dxz + dyz)/2 − dz² is +0.64, with z along the axis of Vzz. These counts move charge from anions to cations, so they compare only between sites with like neighbours, and to about 0.03 electron. A positive imbalance makes Vzz more positive, but uneven p orbitals, which aren't counted, often outweigh it.", "The remaining notes are on the crystal's structure and ground state.", "Without a U, the gap in r²SCAN of a compound with moments on an open d shell can be several times too narrow.", "The ground state leaves out spin–orbit coupling, which is strong on Ru, and can change or remove the moments, and with them the order and any gap."]}, "run_times": {"this_property": ["r²SCAN single point with electric field gradients (24 atoms, 112 k-points, spin-polarised): 39 s on 16 vCPUs (AMD EPYC).", "r²SCAN single point (24 atoms, 112 k-points, spin-polarised): 50 s on 16 vCPUs (AMD EPYC).", "Together these used 24 vCPU-minutes."]}}